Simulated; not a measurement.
{"formula": "LuCuS2", "space_group": "P3m1", "property": "surface energy and band edges", "of": {"face": "(0 0 0 1)", "terminations": ["half a plane of Cu, with S at 2.28 Å beneath it as cut", "half a plane of Cu, with S at 0.77 Å beneath it as cut"]}, "method": {"name": "r²SCAN on a slab", "program": "dft"}, "notes": ["The cut leaves half of one plane on each side, and a face that ends in a whole plane can have very different values.", "The slab's two sides differ, so its energy and stress are their means, and any pair of numbers is in the order of the terminations.", "The slab is bare and stoichiometric. A learned potential (PET-OMat) chose its cut.", "The remaining notes are on the crystal's structure and ground state.", "r²SCAN puts Cu's and Ag's filled d levels too high, so such a compound's gap is typically 0.6 to 1.1 eV too narrow, and can close."], "caution": "Some of these results are doubtful; see the notes after them.", "structure": {"cell": {"a": 3.839, "c": 6.069}, "sites": [["Lu", "1a", 0, 0, 0], ["Cu", "1b", "1/3", "2/3", 0.3935], ["S", "1b", "1/3", "2/3", 0.7696], ["S", "1c", "2/3", "1/3", 0.267]], "relaxed_in": "r²SCAN", "starting_structure": "a calculated one from the Materials Project", "slab": {"atoms": 32, "thickness_A": 24.3, "surface_cell": {"a": 3.84, "b": 6.65, "gamma": 90.0}}}, "values": {"mean_surface_energy_J_per_m2": null, "ionisation_energy_eV": null, "electron_affinity_eV": null}, "ground_state": {"method": "r²SCAN", "program": "dft", "energy_above_hull_meV_per_atom": 0, "magnetic_order": "none"}, "notes_on_the_results": {"notes": ["As cut, the slab has an electric field inside, from a polar cut or from charge that passes between its sides, and it wasn't relaxed. Another termination of this face needn't have one. Such a field tilts a slab's levels, and makes its energy depend on its thickness. So its figures are unreliable, and none is given as a value.", "The cut breaks 15.7 Cu–S (2.28 to 2.35 Å) bonds per nm², besides 11.7 Lu–Cu (3.26 Å) contacts, for the two new faces together."], "on_the_method": {"known_error": "None applies, since it gives no value."}}, "run_times": {"this_property": ["The learned potential PET-OMat, first guess at the structure, which DFT may not use (4 atoms): 18 s on 4 vCPUs (AMD EPYC).", "The learned potential PET-OMat, screening and relaxations of candidate slabs, 5 runs (at most 128 atoms): from 30 s (1 face) to 1.8 min (12 faces) on 16 vCPUs, summing to 4.6 min.", "r²SCAN single point, 17 runs: from 22 s (28 atoms, 18 k-points, cell with vacuum) to 8.6 min (80 atoms, 45 k-points, cell with vacuum) on 16 vCPUs (Intel Xeon), summing to 33 min.", "r²SCAN single point, 13 runs: from 6 s (4 atoms, 198 k-points) to 2.4 min (4 atoms, 2,760 k-points) on 4 vCPUs, summing to 12 min.", "r²SCAN relaxation in a fixed cell, 6 runs (cell with vacuum): from 32 s (28 atoms, 10 k-points, 5 steps) to 3.5 min (80 atoms, 6 k-points, 6 steps) on 16 vCPUs (Intel Xeon), summing to 8.7 min.", "r²SCAN single point with band energies, 3 runs (cell with vacuum): from 87 s (40 atoms, 18 k-points, bands at 21 k-points) to 5.4 min (80 atoms, 16 k-points, bands at 15 k-points) on 16 vCPUs (Intel Xeon), summing to 11 min.", "r²SCAN single point with band energies (4 atoms, 144 k-points, bands at 1 k-point): 5 s on 4 vCPUs (Intel Xeon).", "HSE06 single point with band energies (4 atoms, 144 k-points, bands at 1 k-point): 13 s on 16 vCPUs (Intel Xeon).", "HSE06 single point, 3 runs (cell with vacuum): from 1.9 min (28 atoms, 4 k-points) to 6.0 min (56 atoms, 5 k-points) on 16 vCPUs (Intel Xeon), summing to 11 min.", "Together these used 19 vCPU-hours.", "These runs were for 6 cuts of its faces together."]}}